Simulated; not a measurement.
{"formula": "C9H24CoNP2S", "space_group": "P-1", "property": "relaxed structure and formation energy", "method": {"name": "r²SCAN+rVV10", "program": "dft", "known_error": "On molecular and organic crystals with hydrogen in our tests, none with a Hubbard U, it put 14 formation energies 0.1 eV per atom below their measured enthalpies, and made volumes 5% too small, on average. Its competing phases and elements may have used any of our builds. Put on one zero, their energies agreed within 0.13 meV per atom in nine of ten, but about one magnetic run in fifty ended in another state."}, "notes": ["The hull is built from a list of measured and predicted phases of these elements, in the same method. Most of those were relaxed by a learned potential and then loosely by DFT, which in a few left the potential's cell as it was.", "In our tests the cohesive energies of 22 transition metals missed by 0.4 eV per atom on average, and a compound carries its elements' errors in proportion.", "The formation energy leaves out zero-point energy, which matters with so much hydrogen.", "The cohesive energy is relative to free atoms, and not to free molecules.", "An organic compound can lie far above the hull and still keep, since its bonds change only over high barriers.", "The groups are judged by their atoms' distances, and leave out bonds to metals.", "A label such as H1 counts that element's sites, in the structure's order.", "Our list of phases has no other structure of this formula, so none was compared.", "In a crystal of molecules, the gap in r²SCAN+rVV10 was typically 35 to 45% narrower than by G₀W₀ in our tests."], "structure": {"cell": {"a": 8.132, "b": 8.436, "c": 11.076, "alpha": 102.88, "beta": 101.53, "gamma": 105.92}, "sites": [["N", "2i", 0.1861, 0.4753, 0.0423], ["H", "2i", 0.0627, 0.9384, 0.8355], ["H", "2i", 0.0719, 0.4878, 0.6133], ["H", "2i", 0.1044, 0.1456, 0.0924], ["H", "2i", 0.0989, 0.8156, 0.945], ["H", "2i", 0.0974, 0.1943, 0.4099], ["H", "2i", 0.1719, 0.7157, 0.6594], ["H", "2i", 0.2029, 0.5981, 0.7726], ["H", "2i", 0.2139, 0.685, 0.4512], ["H", "2i", 0.2428, 0.4107, 0.4854], ["H", "2i", 0.2188, 0.0129, 0.6859], ["H", "2i", 0.2564, 0.2287, 0.6831], ["H", "2i", 0.3055, 0.2672, 0.3766], ["H", "2i", 0.3103, 1.0011, 0.1609], ["H", "2i", 0.326, 0.0886, 0.575], ["H", "2i", 0.3766, 0.8552, 0.433], ["H", "2i", 0.3677, 0.1062, 0.9421], ["H", "2i", 0.3877, 0.3374, 0.2003], ["H", "2i", 0.4083, 0.7568, 0.9801], ["H", "2i", 0.419, 0.0616, 0.3274], ["H", "2i", 0.4327, 0.6786, 0.4671], ["H", "2i", 0.4294, 0.3317, 0.9633], ["H", "2i", 0.4544, 0.4827, 0.8109], ["H", "2i", 0.4559, 0.8861, 0.7807], ["H", "2i", 0.4786, 0.4944, 0.6572], ["Co", "2i", 0.2646, 0.5917, 0.2239], ["C", "2i", 0.0014, 0.8291, 0.8679], ["C", "2i", 0.0964, 0.3905, 0.9389], ["C", "2i", 0.1085, 0.6068, 0.6914], ["C", "2i", 0.1932, 0.3039, 0.3966], ["C", "2i", 0.3116, 0.124, 0.6722], ["C", "2i", 0.3285, 0.7143, 0.4119], ["C", "2i", 0.433, 0.0168, 0.2309], ["C", "2i", 0.4491, 0.4774, 0.2419], ["C", "2i", 0.4729, 0.2197, 0.9429], ["P", "2i", 0.0901, 0.3713, 0.2642], ["P", "2i", 0.4722, 0.8111, 0.2103], ["S", "2i", 0.0415, 0.7273, 0.2027]], "relaxed_in": "r²SCAN+rVV10", "before_relaxation": {"source": "a measured one from the Crystallography Open Database", "space_group": "P-1", "cell": {"a": 8.211, "b": 8.603, "c": 11.443, "alpha": 103.45, "beta": 102.31, "gamma": 105.63}, "sites": [["N", "2i", 0.1802, 0.4689, 0.0459], ["H", "2i", 0.0579, 0.9197, 0.8336], ["H", "2i", 0.0766, 0.5046, 0.6237], ["H", "2i", 0.0921, 0.1495, 0.1039], ["H", "2i", 0.0924, 0.8176, 0.9315], ["H", "2i", 0.0993, 0.2117, 0.4038], ["H", "2i", 0.1678, 0.7066, 0.6722], ["H", "2i", 0.1921, 0.5989, 0.7674], ["H", "2i", 0.2217, 0.6815, 0.4393], ["H", "2i", 0.2359, 0.4008, 0.4707], ["H", "2i", 0.2376, 0.0272, 0.6867], ["H", "2i", 0.2683, 0.2174, 0.6824], ["H", "2i", 0.2847, 0.2664, 0.3742], ["H", "2i", 0.3103, 0.9856, 0.1666], ["H", "2i", 0.3284, 0.0911, 0.588], ["H", "2i", 0.3638, 0.8359, 0.4214], ["H", "2i", 0.3883, 0.1288, 0.9331], ["H", "2i", 0.3922, 0.3546, 0.2134], ["H", "2i", 0.4125, 0.7479, 0.9952], ["H", "2i", 0.4152, 0.0491, 0.3133], ["H", "2i", 0.4211, 0.6844, 0.4555], ["H", "2i", 0.4405, 0.3276, 0.9501], ["H", "2i", 0.4685, 0.4834, 0.7983], ["H", "2i", 0.4813, 0.9133, 0.7863], ["H", "2i", 0.4887, 0.4902, 0.6634], ["Co", "2i", 0.26, 0.5884, 0.226], ["C", "2i", 0.0031, 0.827, 0.864], ["C", "2i", 0.0955, 0.3906, 0.943], ["C", "2i", 0.1101, 0.6073, 0.695], ["C", "2i", 0.1884, 0.3048, 0.3931], ["C", "2i", 0.317, 0.1245, 0.673], ["C", "2i", 0.3249, 0.7135, 0.4088], ["C", "2i", 0.4225, 0.0047, 0.2283], ["C", "2i", 0.4479, 0.4782, 0.2471], ["C", "2i", 0.4816, 0.2298, 0.936], ["P", "2i", 0.0873, 0.3706, 0.2644], ["P", "2i", 0.4655, 0.8053, 0.2119], ["S", "2i", 0.0343, 0.7194, 0.2005]]}}, "values": {"formation_energy_eV_per_atom": -0.159, "energy_above_hull_meV_per_atom": 123, "cohesive_energy_eV_per_atom": 3.99, "band_gap_eV": 2.69, "gap_is_direct": false, "least_direct_gap_eV": 2.72, "density_g_per_cm3": 1.45, "volume_Å3_per_atom": 9.0, "magnetic_order": "none", "covalent_groups_of_non_metals_per_formula_unit": {"CNS": 1, "C3H9P": 2, "CH3": 2}, "dimensions_of_bonding": 0, "is_polar": false, "nearest_neighbours_Å": {"H–C": 1.09, "N–C": 1.17, "C–S": 1.64, "C–P": 1.82, "N–Co": 1.92}, "neighbours": {"N": "1 C at 1.17 Å and 1 Co at 1.92 Å (C–N–Co 162°)", "H1, H2, H3, H4, H5, H6, H7, H8, H9, H10, H11, H12, H13, H14, H15, H16, H17, H18, H19, H20, H21, H22, H23 and H24": "1 C at 1.09 to 1.10 Å", "Co": "1 N at 1.92 Å, 2 C at 1.99 and 2.00 Å, 2 P at 2.19 and 2.20 Å and 1 S at 2.40 Å [CoNC₂P₂S octahedron, angles 85 to 95°]", "C1, C3, C4, C5, C7 and C9": "3 H at 1.09 Å and 1 P at 1.82 Å", "C2": "1 N at 1.17 Å and 1 S at 1.64 Å (N–C–S 176°)", "C6 and C8": "3 H at 1.09 to 1.10 Å and 1 Co at 1.99 to 2.00 Å", "P1 and P2": "3 C at 1.82 Å and 1 Co at 2.19 to 2.20 Å", "S": "1 C at 1.64 Å and 1 Co at 2.40 Å (C–S–Co 102°)"}, "lowest_mixture_of_other_formulas": [{"formula": "CH4", "space_group": "I-43m", "share_of_atoms": 0.764, "formation_energy_eV_per_atom": -0.258, "structure_is_from": "the Materials Project"}, {"formula": "C", "share_of_atoms": 0.084}, {"formula": "CoPS", "space_group": "Pca2_1", "share_of_atoms": 0.061, "formation_energy_eV_per_atom": -0.645, "structure_is_by_analogy": true}, {"formula": "PN2H", "space_group": "P2_12_12_1", "share_of_atoms": 0.049, "formation_energy_eV_per_atom": -0.521, "structure_is_from": "the Materials Project"}, {"formula": "CoP3", "space_group": "Im-3", "share_of_atoms": 0.024, "formation_energy_eV_per_atom": -0.527, "structure_is_from": "the Materials Project"}, {"formula": "(NH4)2P2S6", "space_group": "I222", "share_of_atoms": 0.018, "formation_energy_eV_per_atom": -0.406, "structure_is_from": "our own calculations"}], "energy_above_that_mixture_meV_per_atom": 123}, "measured": ["Measured at 183 K: a = 8.211 Å, b = 8.603 Å, c = 11.443 Å, α = 103.45°, β = 102.31° and γ = 105.63° (Xu et al., Dalton transactions, 2014; COD 7032112). The relaxed volume is 5.4% smaller. In the measured cell, the relaxed fractional coordinates put every atom but H within 0.15 Å of its measured place, and every H within 0.28 Å. A measured place of H is often rough, above all where it was found with X-rays, which hardly see H and put it too near the atom that it is bonded to."], "notes_on_the_results": {"notes": ["DFT reaches this structure both by itself and after a learned potential has taken the relaxation's first steps. No distortion of lower symmetry was looked for, except any that an order of spins or orbitals brings, so the crystal may be unstable against one.", "Its volume ends 5% smaller than in the measured structure from which it began. The calculation leaves out thermal and zero-point expansion.", "The strongest bonds, judged by their lengths, form separate Co₂C₁₈P₄N₂H₄₈S₂ groups, and the shortest contact between those is H–H at 2.19 Å. Between atoms other than H it is C–C at 3.61 Å.", "The formation energy is relative to N₂ molecules, H₂ molecules, ferromagnetic fcc Co (lower in r²SCAN+rVV10 than its usual form), graphite, black P (measured enthalpies usually start from red P or else from white P, which lies higher) and orthorhombic S₈.", "No moments survive from a start with parallel spins.", "The band gap is indirect, from the zone-boundary point k = (0.5, −0.5, 0) to the zone-boundary point k = (0, 0, 0.5). The least direct gap lies at the zone-boundary point k = (0, 0, 0.5). Here k is in the reciprocal axes of the conventional cell."]}, "run_times": {"relaxation_and_ground_state": ["The learned potential PET-OMat, first guess at the structure, which DFT may not use (76 atoms): 61 s on 4 vCPUs (AMD EPYC).", "r²SCAN+rVV10 single point, 4 runs (76 atoms, 18 k-points, spin-polarised): 16 to 47 s each on 16 vCPUs (Intel Xeon), summing to 2.0 min.", "r²SCAN+rVV10 relaxation, 4 runs (76 atoms): from 18 s (18 k-points, 2 steps) to 77 s (18 k-points, 12 steps) on 16 vCPUs (Intel Xeon), summing to 3.1 min.", "r²SCAN+rVV10 single point with band energies, 2 runs (76 atoms, 18 k-points): 32 s (bands at 30 k-points) and 48 s (bands at 98 k-points) on 16 vCPUs (Intel Xeon).", "Together these used 1.8 vCPU-hours."]}}